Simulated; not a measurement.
{"what": "The passage of one H atom through monolayer h-BN with a four-atom hole (one B and its three neighbours).", "series": ["Non-metal atoms through monolayer h-BN with a four-atom hole (one B and its three neighbours) (the atom changes)", "H atoms through openings in monolayer h-BN (the opening changes)"], "method": "Plane-wave PAW DFT in VASP 6.6.1, with Gaussian smearing of 0.01 eV, and a correction of the energy for the cell's dipole. Structures, and every value that names no other method, are from r²SCAN+rVV10 on Γ alone, at its own lattice constant. Structures, paths and vibrations are on quicker settings (450 eV, coarser grids and softer datasets), and the values under energies are single points at 500 eV. At each minimum and top the next lower total moment was tried too. So was the next higher, if the free guest and the empty sheet have that much, if moments were opposed, or if the gap for turning a spin was under 1.2 eV. Where a low-lying state had two or more unpaired electrons on separate atoms, one start with those opposed was tried as well. The values of HSE06+D3(BJ), rev-vdW-DF2, RPBE+D3(0) are single points at those structures, from r²SCAN+rVV10's lowest spin state and any of another total within 0.4 eV, and not their own minima or saddles. D3 is added by the library dftd3, with no three-body term. The periodic cell is neutral, with one guest, and the sheet free-standing, with no substrate or field. Spin is collinear, with no spin–orbit coupling. Energies are static, with no zero-point or thermal terms, except where they say so.", "search": "The learned potential PET-MAD-S 1.6 proposed the structures: it dropped the atom on up to ten spots of each face (or of one, where they're alike) and put it at 16 random places in the sheet, all within 3.1 Å of the defect's middle. The minima and tops given here were then relaxed in r²SCAN+rVV10, with every atom free and the cell fixed, by our own optimiser. A hop's images were roughly relaxed across it, each with a spring to its proposed place, and its saddle was then converged with no spring. A saddle's order was tested only in the guest's own vibrations. The atom was also dropped into the widest channel in r²SCAN+rVV10 itself, and straight over the potential's best landing if that lay within the sheet and no other drop had reached it. The potential disfavours an unbonded atom, so DFT also tried it in the widest straight channel, which promised no lower way. The path is the lowest over all those hops, which may be joined through copies by symmetry. Hops that looked far lower than the highest weren't climbed. No path was tried on which the atom stays behind in place of one of the sheet's, or carries one away, so a lower route may exist.", "lab_check": "This kind missed its only measured barrier: r²SCAN+rVV10 gives 4.2 eV for H through flat graphene, four times the 1.0 eV that one lab infers for it (Sun et al., arXiv:1912.09220), perhaps of another process. H's binding to graphene is within 3% of a value inferred from its lifetime on graphite, and Si's bond in graphene's vacancy within 4% of its imaged length. Six of seven observed sites or moments are right. The exception is H on h-BN, which is seen on B in a thin film, and here rests unbonded. Nothing is checked for the chalcogenides, or for a barrier at a defect.", "known_errors": "The search can miss a lower path or minimum. Two random cases that were searched again, harder and from another seed, gave the same within 1 meV, which is too few to say how often. The cell's size is still untested for atoms. The other functionals are at the main one's lattice constant, so part of their spread is strain. In graphene and h-BN, RPBE gains about 0.8 eV for each Å by which the sheet's bonds lengthen in all, which can be most of a low barrier, and rev-vdW-DF2 a third of that. ", "definitions": "A minimum counts if the guest has pulled none of the sheet's atoms from its place and lies within 3.9 Å of the defect's axis, or else only where no other was found. A landing is the lowest such one that an atom dropped from that side relaxed into, which can lie within the sheet, or any lower one on the paths at over 0.5 Å from the middle on that side, if the way from there has the same top. A barrier is the path's top over that landing, so it leaves out the energy to get away again afterwards. The binding energy is the free atom's and the empty sheet's, less that of the deepest minimum that counts, which needn't lie on the path. A height is over the sheet's middle plane, as that lies about the atom. ", "empty_sheet": {"cell": "B35N33", "lattice_constant_A": 2.498, "faces_are_alike": true, "widest_straight_channel_radius_to_the_nuclei_A": 2.34, "buckling_A": 0.0, "cell_moment_muB": 0, "gap_between_the_cells_levels_at_Γ_eV": {"r²SCAN+rVV10": 4.22, "HSE06+D3(BJ)": 4.97}, "about": "It was relaxed from the lowest form that an earlier search, in our DFT code, had found from starts near the plain cut. One whose atoms have hopped to other sites could be lower.", "largest_move_as_the_opening_relaxed_A": 0.27}, "free_atom_moment_muB": {"r²SCAN+rVV10": 1.0, "HSE06+D3(BJ)": 1.0, "rev-vdW-DF2": 1.0, "RPBE+D3(0)": 1.0}, "outcome": "In r²SCAN+rVV10 the top lies 1.6 eV under the free atom, so the barrier and any rate are only those of moving between two bound sites, and not of getting free. In r²SCAN+rVV10 the opening holds the atom 1.7 eV more tightly than the perfect sheet's face does, so getting away costs more than passing.", "energies": {"barrier_from_above_eV": {"r²SCAN+rVV10": 0.23, "HSE06+D3(BJ)": 0.3, "rev-vdW-DF2": 0.2, "RPBE+D3(0)": 0.23}, "binding_energy_eV": {"r²SCAN+rVV10": 1.82, "HSE06+D3(BJ)": 1.7, "rev-vdW-DF2": 1.68, "RPBE+D3(0)": 1.52}, "top_over_the_free_atom_eV": {"r²SCAN+rVV10": -1.59, "HSE06+D3(BJ)": -1.4, "rev-vdW-DF2": -1.48, "RPBE+D3(0)": -1.28}, "deepest_minimum_over_half_a_molecule_of_H₂_eV": {"r²SCAN+rVV10": 0.51, "HSE06+D3(BJ)": 0.56, "rev-vdW-DF2": 0.74, "RPBE+D3(0)": 0.77}, "top_over_half_a_molecule_of_H₂_eV": {"r²SCAN+rVV10": 0.74, "HSE06+D3(BJ)": 0.86, "rev-vdW-DF2": 0.94, "RPBE+D3(0)": 1.0}, "deepest_minimum_over_an_adatom_on_the_perfect_sheet_eV": {"r²SCAN+rVV10": -1.75, "HSE06+D3(BJ)": -1.67, "rev-vdW-DF2": -1.61, "RPBE+D3(0)": -1.47}, "top_over_an_adatom_on_the_perfect_sheet_eV": {"r²SCAN+rVV10": -1.52, "HSE06+D3(BJ)": -1.38, "rev-vdW-DF2": -1.41, "RPBE+D3(0)": -1.24}}, "agreement": {"barrier_from_above": "The 4 functionals span 0.100 eV (43% of r²SCAN+rVV10's value), and agree on the sign.", "binding_energy": "The 4 functionals span 0.30 eV (16% of r²SCAN+rVV10's value), and agree on the sign.", "top_over_the_free_atom": "The 4 functionals span 0.31 eV (19% of r²SCAN+rVV10's value), and agree on the sign."}, "the_guest's_vibrations_per_cm": {"about": "Harmonic, and negative where imaginary. The sheet is held still, so the top's lowest, which is taken as the one along the path, can be real. Those under about 100, or 200 for H, are within the noise.", "at_the_landing_from_above": [653, 1025, 2338], "at_the_top": [-601, 1417, 1644]}, "what_zero_point_energy_would_add_to_the_barrier_eV": -0.06, "rates": {"about": "Passages a second of an atom at the upper landing, by harmonic transition-state theory with no tunnelling: the prefactor times exp(−barrier/kT). The prefactor has only the guest's own vibrations and zero-point energy, with the sheet held still and soft or imaginary modes taken as at least 50 cm⁻¹, so it's rough, by a factor of ten or more. It leaves out getting away on the far side, and the atom's leaving, pairing or etching the sheet by easier ways.", "at_25_C": {"log10_of_the_prefactor_per_s": 13.8, "log10_of_the_rate_per_s": {"r²SCAN+rVV10": 9.9, "HSE06+D3(BJ)": 8.7, "rev-vdW-DF2": 10.4, "RPBE+D3(0)": 9.9}, "spread_in_decades": 1.7}, "at_400_C": {"log10_of_the_prefactor_per_s": 13.4, "log10_of_the_rate_per_s": {"r²SCAN+rVV10": 11.7, "HSE06+D3(BJ)": 11.2, "rev-vdW-DF2": 11.9, "RPBE+D3(0)": 11.7}, "spread_in_decades": 0.7}}, "landing_from_above": {"height_A": 0.97, "nearest_neighbours_A": {"B": [1.21]}, "moment_in_the_guest's_paw_sphere_muB": 0.03, "guest_bader_charge_e": -0.64, "largest_move_of_a_sheet_atom_A": 0.44, "sheet_bonds_opened": ["B–B from 2.00 to 2.51 Å"], "cell_moment_muB": {"r²SCAN+rVV10": 1.0, "HSE06+D3(BJ)": 1.0, "rev-vdW-DF2": 1.0, "RPBE+D3(0)": 1.0}, "gap_between_the_cells_levels_at_Γ_eV": {"r²SCAN+rVV10": 2.1, "HSE06+D3(BJ)": 2.7}}, "top_of_the_path": {"height_A": -0.03, "nearest_neighbours_A": {"B": [1.37, 1.38]}, "moment_in_the_guest's_paw_sphere_muB": 0.01, "guest_bader_charge_e": -0.54, "largest_move_of_a_sheet_atom_A": 0.38, "sheet_bonds_opened": ["B–B from 2.00 to 2.51 Å"], "cell_moment_muB": {"r²SCAN+rVV10": 1.0, "HSE06+D3(BJ)": 1.0, "rev-vdW-DF2": 1.0, "RPBE+D3(0)": 1.0}, "gap_between_the_cells_levels_at_Γ_eV": {"r²SCAN+rVV10": 1.02, "HSE06+D3(BJ)": 1.47}, "energy_of_deforming_the_sheet_alone_eV": 1.23}, "held_in_the_widest_channel": {"about": "In r²SCAN+rVV10 on the quicker settings, with the atom held at the height at which that is narrowest, and all else roughly relaxed on a spring. It needn't be a minimum or a saddle.", "over_the_free_atom_eV": 0.19}, "path": {"about": "From above to below, in r²SCAN+rVV10 on the quicker settings. Energies count from the landing from above, and the images' include the smearing's entropy. Images are only roughly relaxed, on springs, and can lie a few per cent over a saddle. Of two humps in a hop that mirror each other only one was climbed.", "steps": [{"minimum_eV": 0.0, "height_A": 0.97, "nearest_neighbours_A": {"B": [1.21]}}, {"hop": "climbed", "top_eV": "at one of its ends", "images_height_A": [0.97, 0.88, 0.83, 0.79, 0.81], "images_eV": [0.0, 0.01, 0.05, 0.1, 0.15], "images_cell_moment_muB": [1.0, 1.0, 1.0, 1.0, 1.0]}, {"minimum_eV": 0.15, "height_A": 0.81, "nearest_neighbours_A": {"B": [1.4, 1.4]}}, {"hop": "a copy of another by symmetry", "top_eV": 0.24, "images_height_A": [0.81, 0.61, 0.27, -0.03, -0.44, -0.72, -0.97], "images_eV": [0.15, 0.06, 0.14, 0.24, 0.09, 0.03, 0.0], "images_cell_moment_muB": [1.0, 1.0, 1.0, 1.0, 1.0, 1.0, 1.0], "its_dips_relaxed": [{"minimum_eV": 0.0, "height_A": 0.96, "nearest_neighbours_A": {"B": [1.22]}}]}, {"minimum_eV": 0.0, "height_A": -0.97, "nearest_neighbours_A": {"B": [1.21]}}], "crosses_this_far_from_the_axis_A": 1.6}, "structures": {"about": "Cartesian positions in Å, from r²SCAN+rVV10, of the guest and then of 24 of the sheet's atoms about its way.", "cell": [[14.99, 0.0, 0.0], [-7.495, 12.982, 0.0], [0.0, 0.0, 14.0]], "empty": ["B -1.00 2.12 0.00", "N -1.22 3.57 0.00", "B 2.48 -4.29 0.00", "B 1.34 -1.93 0.00", "N 2.48 -2.84 0.00", "B 2.34 -0.20 0.00", "N 3.70 -0.73 0.00", "B 1.00 2.12 0.00", "N 2.26 1.31 0.00", "B 0.00 4.33 0.00", "N 1.22 3.57 0.00", "B 3.75 -2.17 0.00", "B 4.95 -0.01 0.00", "B 3.61 2.08 0.00", "N 4.92 1.43 0.00", "N -3.70 -0.73 0.00", "B -3.75 -2.17 0.00", "N -2.48 -2.84 0.00", "B -2.34 -0.20 0.00", "N -2.26 1.30 0.00", "B 0.00 -4.17 0.00", "N 1.22 -4.98 0.00", "B -1.34 -1.93 0.00", "N 0.00 -2.61 0.00"], "landing_from_above": ["H 1.57 -0.54 1.04", "B -0.98 2.13 0.02", "N -1.21 3.57 0.00", "B 2.48 -4.31 -0.04", "B 1.24 -2.13 -0.22", "N 2.47 -2.86 -0.06", "B 2.44 -0.01 0.38", "N 3.71 -0.71 0.19", "B 1.04 2.17 0.06", "N 2.33 1.42 0.11", "B 0.00 4.35 -0.02", "N 1.23 3.61 -0.02", "B 3.72 -2.14 0.07", "B 4.96 0.01 0.09", "B 3.65 2.14 0.03", "N 4.94 1.45 0.06", "N -3.70 -0.74 -0.01", "B -3.77 -2.18 -0.01", "N -2.51 -2.86 -0.03", "B -2.33 -0.21 -0.02", "N -2.24 1.29 0.00", "B -0.03 -4.24 -0.05", "N 1.22 -5.01 -0.05", "B -1.36 -1.98 -0.06", "N -0.07 -2.72 -0.09"], "top_of_the_path": ["H 1.36 -0.78 -0.05", "B -0.98 2.13 0.01", "N -1.21 3.57 0.00", "B 2.48 -4.31 -0.09", "B 1.23 -2.13 -0.30", "N 2.47 -2.86 -0.16", "B 2.46 -0.01 0.22", "N 3.71 -0.71 0.09", "B 1.03 2.17 0.03", "N 2.33 1.43 0.06", "B 0.00 4.35 -0.01", "N 1.23 3.61 0.00", "B 3.72 -2.15 -0.03", "B 4.97 0.00 0.06", "B 3.65 2.15 0.03", "N 4.94 1.45 0.05", "N -3.70 -0.74 0.01", "B -3.77 -2.18 0.02", "N -2.51 -2.87 0.01", "B -2.33 -0.21 -0.01", "N -2.24 1.29 0.00", "B -0.03 -4.24 -0.04", "N 1.22 -5.00 -0.07", "B -1.37 -1.98 -0.04", "N -0.07 -2.73 -0.08"]}, "run_times": ["r²SCAN+rVV10 relaxations of the perfect sheet's unit in VASP, at eight lattice constants (2 atoms): 412 s on 8 vCPUs (AMD EPYC).", "r²SCAN+rVV10 relaxation in VASP, with any trials of other spin states, 10 runs (68 to 69 atoms): 303 to 4,901 s each on 16 vCPUs (AMD EPYC, Intel Xeon).", "a search for resting places and paths, by the learned potential PET-MAD-S 1.6 (69 atoms): 82 s on 8 vCPUs (Intel Xeon).", "r²SCAN+rVV10 relaxation of one image across its path, in VASP, 20 runs (69 atoms): 563 to 4,249 s each on 16 vCPUs (AMD EPYC, Intel Xeon).", "r²SCAN+rVV10 search for a saddle in VASP, which didn't settle, 3 runs (69 atoms): 3,450 to 10,709 s each on 16 vCPUs (AMD EPYC, Intel Xeon).", "r²SCAN+rVV10 search for a saddle in VASP, with the guest's vibrations and any trials of other spin states there, 2 runs (69 atoms): 2,586 to 6,873 s each on 16 vCPUs (AMD EPYC).", "single points in VASP, with any trials of other spin states, by r²SCAN+rVV10, rev-vdW-DF2, RPBE+D3(0), 3 runs (68 to 69 atoms): 422 to 1,084 s each on 16 vCPUs (AMD EPYC).", "single points in VASP, with any trials of other spin states, by r²SCAN+rVV10, HSE06+D3(BJ), 3 runs (68 to 69 atoms): 208 to 766 s each on 32 vCPUs (AMD EPYC, Intel Xeon).", "single points in VASP, with any trials of other spin states, by r²SCAN+rVV10 (68 atoms): 187 s on 16 vCPUs (AMD EPYC).", "the guest's vibrations by finite differences, in r²SCAN+rVV10, in VASP (69 atoms): 1,077 s on 16 vCPUs (AMD EPYC).", "single points in VASP, with any trials of other spin states, by r²SCAN+rVV10, rev-vdW-DF2, RPBE+D3(0), 2 runs (1 to 2 atoms): 171 to 366 s each on 8 vCPUs (AMD EPYC).", "single points in VASP, with any trials of other spin states, by r²SCAN+rVV10, HSE06+D3(BJ), 2 runs (1 to 2 atoms): 130 to 234 s each on 8 vCPUs (AMD EPYC).", "single points in VASP, with any trials of other spin states, by r²SCAN+rVV10 (1 atoms): 94 s on 8 vCPUs (AMD EPYC).", "r²SCAN+rVV10 relaxation in VASP, with any trials of other spin states (2 atoms): 126 s on 8 vCPUs (AMD EPYC)."]}